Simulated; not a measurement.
{"formula": "Hf4Rh7Si6", "space_group": "Im-3m", "property": "Bader charges", "method": {"name": "r²SCAN, with Bader's analysis of the density", "program": "our DFT code", "known_error": "In our tests on over 100 crystals, our DFT code's and VASP's mean charges of an element differed by 0.01 e in the median, and by about 0.3 e at most, in perchlorates, where our DFT code's match a calculation with all the electrons."}, "notes": ["Sites are numbered by element in the order of the structure's list, and are given only where an element's atoms differ by 0.05 e or more.", "A Bader charge is not an oxidation state: in a salt it's usually smaller, and in an alloy it also counts how the atoms share the space.", "Our own script averages the atoms' charges, and gives any maximum of the density on a bond between two like atoms of a non-metal or metalloid to those atoms.", "Electrons between the atoms, as in an electride, count as an atom's unless the density has a maximum there.", "The values leave out spin–orbit coupling."], "values": {"mean_charges_e": {"Hf": 1.83, "Rh": -1.09, "Si": 0.05}, "charges_of_unlike_sites_e": {"Rh1": -0.98, "Rh2": -1.11}, "mean_basin_volumes_Å3": {"Hf": 12.7, "Rh": 17.4, "Si": 13.9}}, "structure": {"cell": {"a": 7.995}, "sites": [["Hf", "8c", 0.25, 0.25, 0.25], ["Rh", "2a", 0, 0, 0], ["Rh", "12d", 0.25, 0, 0.5], ["Si", "12e", 0.3199, 0, 0]], "relaxed_in": "r²SCAN", "starting_structure": "a calculated one from the Alexandria database"}, "ground_state": {"method": "r²SCAN", "program": "our DFT code", "energy_above_hull_meV_per_atom": 0, "magnetic_order": "none"}, "run_times": {"this_property": ["Our DFT code, r²SCAN single point with Bader charges (17 atoms, 7×7×7 k-mesh): 39 s on 4 vCPUs (AMD EPYC)."]}}